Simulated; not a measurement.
{"formula": "Mn2F7", "space_group": "C2/c", "property": "band gap", "method": {"name": "HSE06, without phonons or spin–orbit coupling", "program": "dft", "known_error": "In our tests on 44 magnetic insulators of 3d metals, HSE06 missed the measured gap, mostly an edge of absorption, by 0.7 eV on average, and was usually too wide."}, "notes": ["Whether the gap is direct is judged in the zone of the magnetic cell, which is twice as large as the crystal's primitive cell and folds its bands.", "HSE06 can hold up moments and open a false gap in a compound that is really a metal, as many with one d electron or a mixed valence are.", "The remaining notes are on the crystal's structure and ground state.", "r²SCAN+U+rVV10 can choose the wrong magnetic order, or give one to a crystal that really has none."], "caution": "The crystal's structure or ground state is in some doubt; see the notes after the results.", "values": {"band_gap_eV": 0.57, "gap_type": "direct", "least_direct_gap_eV": 0.57, "sizes_of_the_largest_moments_within_atomic_spheres_μB": {"Mn": 2.85}}, "structure": {"cell": {"a": 5.066, "b": 9.353, "c": 9.627, "beta": 100.88}, "sites": [["Mn", "8f", 0.2188, 0.0302, 0.4214], ["F", "4e", 0, 0.9671, 0.25], ["F", "8f", 0.0233, 0.4247, 0.4011], ["F", "8f", 0.0836, 0.1195, 0.0221], ["F", "8f", 0.1891, 0.3201, 0.6613]], "relaxed_in": "r²SCAN+U+rVV10 (U = 1.7 eV on Mn)", "starting_structure": "a calculated one from the Materials Project"}, "ground_state": {"method": "r²SCAN+U+rVV10", "program": "dft", "energy_above_hull_meV_per_atom": 75, "band_gap_eV": 0.26, "magnetic_order": "antiferromagnetic", "kind_of_order_is_decided_in_this_method": false}, "notes_on_the_results": {"notes": ["The remaining notes are on the crystal's structure and ground state.", "Another structure of this formula, one from the Materials Project in space group P2_1, lies 50 meV per atom below the crystal.", "The magnetic order is undecided, since the lowest states are too close to rank with confidence.", "The gap depends on the order: in r²SCAN+U+rVV10 and on the same k-points, another state, with a net moment of 7.0 μB per formula unit, has a gap that is 0.06 eV narrower."]}, "run_times": {"this_property": ["HSE06 single point with band energies, 3 runs (36 atoms, 16 k-points, spin-polarised): from 74 s (bands at 4 k-points) to 1.7 min (bands at 7 k-points) on 16 vCPUs (AMD EPYC), summing to 4.2 min.", "PBEsol+U single point, 2 runs (36 atoms, 6 k-points, spin-polarised): 11 to 13 s each on 4 vCPUs (AMD EPYC).", "PBEsol+U search for the lowest filling of the orbitals (36 atoms, 6 k-points, spin-polarised, light settings): 1.7 min on 4 vCPUs (AMD EPYC).", "Together these used 76 vCPU-minutes."]}}